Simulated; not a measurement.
{"formula": "Sr2PtTeO6", "space_group": "C2/m", "property": "refractive index and optical absorption", "method": {"name": "r²SCAN by independent particles, moved to HSE06's gap, without excitons, local fields, phonons or spin–orbit coupling", "program": "dft", "known_error": "In our tests on 54 crystals with direct gaps over 1.2 eV, it missed the refractive index measured below the gap by 3% on average, while Abbe numbers were about a quarter too high, and absorption near the edge was often only half the measured."}, "notes": ["If p, d or f levels of Pt and Te form a band edge, spin–orbit coupling mixes them, which can brighten a weak or forbidden transition, though not one that parity forbids, and can shrink the spread between polarisations.", "If this gap lies between the filled and the empty d levels of Pt, excitations within that shell can absorb light far below it.", "The onsets share the error of HSE06's gap. We have no test on such crystals, and in our tests on nine compounds of Pd, Pt or Ir without moments, none an oxide, fluoride or chloride, HSE06 missed the measured gap by 0.3 eV on average, either way.", "Coordinates of k are in the reciprocal axes of the conventional cell.", "The remaining notes are on the crystal's structure and ground state.", "In our tests on compounds of Rh, Ir, Pd, Pt or Au with oxygen or a halogen, the gap in r²SCAN was typically 30 to 50% narrower than HSE06's, which may itself be too wide."], "values": {"refractive_index_at_long_wavelengths": 2.04, "electronic_permittivity": 4.16, "refractive_index_at_589_nm": 2.09, "refractive_index_at_589_nm_by_polarisation": {"at 11° from a": 2.04, "along b": 2.09, "at 29° from c": 2.14}, "birefringence_at_long_wavelengths": 0.086, "birefringence_at_589_nm": 0.101, "abbe_number": 29, "onset_of_direct_absorption_at_1_per_μm_eV": 3.85, "onset_above_band_gap_eV": 0.61, "onset_of_direct_absorption_at_10_per_μm_eV": 4.53, "direct_absorption_at_589_nm_per_μm": 0, "efficiency_of_an_ideal_solar_cell_0.5_μm_thick_by_direct_absorption_percent": 0.5}, "structure": {"cell": {"a": 10.858, "b": 5.39, "c": 5.002, "beta": 108.31}, "sites": [["Sr", "4i", 0.2299, 0, 0.7189], ["Pt", "2a", 0, 0, 0], ["Te", "2d", 0, 0.5, 0.5], ["O", "4i", 0.3308, 0, 0.2327], ["O", "8j", 0.0743, 0.2481, 0.3112]], "relaxed_in": "r²SCAN", "starting_structure": "a calculated one from the Alexandria database"}, "ground_state": {"method": "r²SCAN", "program": "dft", "energy_above_hull_meV_per_atom": 21, "magnetic_order": "none"}, "notes_on_the_results": {"notes": ["Every transition is moved up by 1.30 eV, which makes the least direct gap 3.32 eV, as in HSE06. The band gap in HSE06 is 3.24 eV, and without phonons nothing is absorbed between the two.", "The transition across r²SCAN's least direct gap, at a point near k = (0, 0.5, 0.5), is forbidden or nearly so: its Kane energy 2|p|²/m is under 0.01 eV. No transition at that point up to 3.0 eV higher has a mean Kane energy of 1 eV.", "Direct absorption that is under 1 per μm, but can still matter in a thick piece, begins at the least direct gap of 3.32 eV.", "Some polarisation reaches 1 per μm at 3.81 eV, and at 4.11 eV all of them do, a spread of 0.31 eV. The first polarisation lies at 50° from c and the last at 20° from a, 79° apart.", "Up to 10 eV, the mean ε₂, smoothed, has peaks of 1.3 at 4.8 eV, 3.8 at 5.9 eV, 4.6 at 6.9 eV and 4.6 at 8.2 eV.", "Spin–orbit coupling, which is left out, narrows the band gap by 0.09 eV, but hardly changes the least direct one."]}, "run_times": {"this_property": ["HSE06 single point with band energies (10 atoms, 75 k-points, bands at 8 k-points): 17 s on 16 vCPUs (AMD EPYC).", "r²SCAN single point with independent-particle optics, 2 runs (10 atoms, 120 k-points): 15 s (1 k-point for the optics, 30 empty bands) and 5.0 min (46 empty bands) on 4 vCPUs (AMD EPYC).", "Together these used 26 vCPU-minutes."]}}